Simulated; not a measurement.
{"formula": "InOF", "space_group": "P4_12_12", "property": "band gap", "method": {"name": "HSE06, without phonons or spin–orbit coupling, but for the values that name the coupling", "program": "dft", "known_error": "In our tests on 31 oxides and halides of Zn, Cd, Ga, In, Ge, Sn or Sb, HSE06's gap was nearly always narrower than the measured one, by 0.55 eV on average."}, "caution": "The crystal's structure or ground state is in some doubt; see the notes after the results.", "structure": {"cell": {"a": 4.989, "c": 6.591}, "sites": [["In", "4a", 0.0321, 0.0321, 0], ["O", "4a", 0.3275, 0.3275, 0], ["F", "4a", 0.7112, 0.7112, 0]], "relaxed_in": "r²SCAN", "starting_structure": "a calculated one from the Open Quantum Materials Database"}, "values": {"band_gap_eV": 3.2, "gap_type": "direct", "valence_top_at": "Γ", "conduction_bottom_at": "Γ", "least_direct_gap_eV": 3.2, "band_gap_with_spin_orbit_eV": 3.2}, "ground_state": {"method": "r²SCAN", "program": "dft", "energy_above_hull_meV_per_atom": 54, "band_gap_eV": 2.04, "magnetic_order": "none"}, "notes_on_the_results": {"notes": ["Spin–orbit coupling doesn't change the gap in r²SCAN on this structure, and so is taken not to change HSE06's.", "The remaining notes are on the crystal's structure and ground state.", "The crystal lies 54 meV per atom above another structure of this formula, one from the Materials Project in space group Fddd."]}, "run_times": {"this_property": ["HSE06 single point (12 atoms, 64 k-points): 10 s on 16 vCPUs (AMD EPYC).", "r²SCAN+SOC single point with band energies (12 atoms, 64 k-points, with a search for the band edges over many further k-points): 21 s on 16 vCPUs (AMD EPYC).", "Together these used 8.3 vCPU-minutes.", "Of these, the runs added for a study of the band edges with spin–orbit coupling (methods run: r²SCAN+SOC) used 5.6 vCPU-minutes.", "A calculation may also rest on runs that weren't added for it."]}}